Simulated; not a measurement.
{"what": "Modifying a surface, as before an etch: NH₂ replaced by F, on a rearranged form of α-cristobalite SiO₂(101) with NH₂", "coverage": "4 exchanges in the cell, which is 2.5 per nm², or 1 for each (1×1) cell of the unreconstructed face", "series": "The coverage changes, through 1, 2, 4, 6 and 8 in the cell.", "method": "Plane-wave PAW DFT in our DFT code, with a smooth cutoff centred on 570 eV, a Γ-centred 2×2 mesh, a dipole correction, and Gaussian smearing of 0.02 eV, extrapolated to zero. Slabs and gases were relaxed in r²SCAN+rVV10. RPBE, rev-vdW-DF2 and HSE06 are single points on the r²SCAN+rVV10 structures and lattice, and of those only rev-vdW-DF2 has dispersion. The cell keeps the untreated lattice, so a modified layer can be strained. Energies have no zero-point, thermal or spin–orbit terms, and none is a barrier. Each slab's energy had a search for lower electronic states, spin-polarised ones included (a lighter one in HSE06). Each gas is the lowest of a few shapes, in each functional's own lowest spin, which needn't be the measured ground state.", "starting_surface": "H₂₄N₈O₅₆Si₃₂, over 163.2 Å². The slab was cut from the bulk crystal, with two sheets of tetrahedra. Its lowest layers are held at the bulk's places, and their cut bonds are capped with H. Its top was annealed with the learned potential PET-MAD-S 1.6, and r²SCAN+rVV10 then chose among several forms. Its top sheet keeps the crystal's tilts. In r²SCAN+rVV10 another pattern of tilts is lower, by 9 meV for each NH₂. All that, and any count in its name, describes the surface as it was first made. A further search with nothing added, on learned potentials and then in DFT, found a rearranged form, which is the start here. Its energy against the first, in eV a cell, is -0.12 in r²SCAN+rVV10, +0.04 in RPBE and -0.10 in rev-vdW-DF2. Back bonds broken: none. New ones: none. A real surface needn't have this form.", "search": "Basin hopping with short anneals, on the learned potentials PET-MAD-XS and PET-MAD-S (1.6), which have no spin, tried 6,409 structures, with the added atoms on the surface, in its bonds and beneath it. The lowest from a search that began on the surface as it was first made was a start and a candidate too. The lowest structures with other added elements were also tried here, first on a learned potential. The surface's own atoms could move, but none was added or lost beyond the exchange, which fixes only the net composition. A structure didn't count if a molecule had come off (but for a hydride that hydrogen bonds hold), if two like added atoms had bonded, if one lay among the held atoms, or if it stood over 6 Å above the starting top. DFT calculated 18 of them and relaxed 12, with PET-MAD-S choosing the optimiser's steps. The lowest in this cell needn't be the real surface's form, nor one that it can reach.", "known_errors": "This surface's values haven't been checked against measurements. On elemental metals, r²SCAN+rVV10 overbound 14 measured adatoms by a mean 12% of their bonds (0.41 eV), and RPBE erred by 5%. Against nine measured enthalpies of reactions among main-group gases, the bare electronic energies were off by a mean 2% (0.16 eV) in r²SCAN+rVV10, 8% in RPBE, 5% in rev-vdW-DF2 and 2% in HSE06. Against four of tungsten's fluorides, which also lack spin–orbit coupling, r²SCAN+rVV10 overbound by a mean 7% (0.9 eV). Removal energies haven't been checked against measurements, and aren't etch rates. They can jump by several eV between coverages, with how well the hole heals. Of about 1,600 whose remaining atoms another calculation also reached, a fifth were over 10% lower with the rest in its lowest known form. RPBE's removal energies can be far below the others'. In one test each on Si, TiN and HfO₂, relaxing the slabs in RPBE at its own volume raised them by 1, 5 and 19% (up to 0.65 eV), which closed under a fifth of that difference. A second search, twice as hard and from another seed, ended over 0.05 eV a cell above or below the first in 3 of 78 plain overlayers, and in 33 of 76 rebuilt layers. Those 33 differed by a median 3% of the mean reaction energy (0.04 eV), and four by over 10%. On the same structures and one k-point, VASP differed from our DFT code by a mean 0.7% in both 173 reaction energies (0.01 eV) and 100 removal energies (0.03 eV).", "lowest_structure_in_r²SCAN+rVV10": "The added atoms lie on the surface, and break none of its back bonds.", "reaction_energies_eV (negative is downhill)": [{"reaction": "NH₂(surface) + HF(g) → F(surface) + NH₃(g)", "mean_from_the_starting_surface": {"r²SCAN+rVV10": -0.84, "RPBE": -0.93, "rev-vdW-DF2": -0.76, "HSE06": -0.86}, "methods_on_its_sign": "they agree", "mean_from_2_to_4_in_the_cell": {"r²SCAN+rVV10": -0.84, "RPBE": -0.89, "rev-vdW-DF2": -0.76, "HSE06": -0.85}}, {"reaction": "NH₂(surface) + 1/2 F₂(g) → F(surface) + 1/2 N₂(g) + H₂(g)", "mean_from_the_starting_surface": {"r²SCAN+rVV10": -2.66, "RPBE": -2.83, "rev-vdW-DF2": -2.63, "HSE06": -2.65}, "methods_on_its_sign": "they agree"}], "the_modified_layer": {"about": "All in r²SCAN+rVV10, as means over each group. For the surface's own atoms, two numbers are the values before and after the modification. Bonds are judged by distance. A back bond joins two of the starting surface's atoms, other than H and terminal groups, and counts as broken once it's 25% longer or another atom has gone into it. ICOHP (more negative for a stronger covalent bond, and not a bond energy) and the bond order ICOBI come from our DFT code's own, still provisional projection, and compare only between bonds of the same elements. Bader's charges are left out where their basins are in doubt. Löwdin's depend on the projection, and show only trends.", "added_atoms": [{"atoms": "4 F, bonded to 1 Si", "height_over_those_Å": 1.46, "Bader_charge_e": -0.87, "Löwdin_charge_e": -0.48, "F–Si": {"length_Å": 1.58, "ICOHP_eV": -8.99, "ICOBI": 0.67}}], "lowest_and_highest_added_atom_over_the_starting_top_Å": [-1.36, -0.92], "mean_distance_to_the_nearest_like_added_atom_Å": {"F": 3.72}, "the_surface's_atoms": [{"atoms": "4 Si, bonded to 1 F of the added atoms", "rise_Å": -0.04, "Bader_charge_e": [3.33, 3.37], "change_of_Löwdin_charge_e": 0.14, "back_bonds_an_atom": {"before": 3.0, "kept": 3.0}, "kept_back_bonds": {"to": "O", "length_Å": [1.622, 1.608], "ICOHP_eV": [-8.89, -9.16], "ICOBI": [0.746, 0.772]}}], "broken_back_bonds_in_the_cell": 0}, "levels_eV": {"about": "The edges are the highest filled and lowest empty levels on the mesh, from the vacuum over the top face. The whole slab's are often states of its untreated back, so the upper half's take only levels with a third or more of their weight above about the starting slab's middle, and can jump by 1 eV or more as a level crosses that share. They are a thin slab's, which may be surface states, and aren't the bulk's ionisation energy or electron affinity.", "edges": {"r²SCAN+rVV10": {"before": {"whole_slab": [-5.96, -0.47], "upper_half": [-5.96, -0.47]}, "after": {"whole_slab": [-6.61, -1.18], "upper_half": [-6.61, -1.18]}}, "HSE06": {"before": {"whole_slab": [-6.72, -0.58], "upper_half": [-6.72, -0.58]}, "after": {"whole_slab": [-7.39, -1.05], "upper_half": [-7.39, -1.05]}}}, "rise_of_the_vacuum_level_over_the_held_atoms'_potential": {"r²SCAN+rVV10": 1.25, "RPBE": 1.21, "rev-vdW-DF2": 1.22, "HSE06": 1.28}}, "other_structures": {"others_that_r²SCAN+rVV10_relaxed_to_within_0.01_to_0.2_eV_a_cell": 6, "some_with_other_sites_or_bonds (which needn't be the next lowest)": [{"r²SCAN+rVV10_energy_above_this_one_eV_a_cell": 0.45, "added_atoms": "3 F bonded to 1 Si; 1 F bonded to 1 Si, with at least one of those over 0.6 Å above it. Broken bonds of the surface's own: 0."}]}, "structure": {"about": "Relaxed in r²SCAN+rVV10, in Cartesian Å, and without its 56 deepest atoms.", "cell": [[12.857, 0.0, 0.0], [-2.052, 12.692, 0.0], [0.0, 0.0, 29.0]], "added": ["F 8.67 8.49 10.22", "F 4.95 11.65 10.20", "F 1.34 11.09 9.80", "F 8.84 4.75 9.78"], "others": ["H 0.30 5.16 10.99", "H 3.88 1.69 10.92", "H 11.51 5.32 10.82", "H 12.36 1.15 10.73", "H 5.80 7.61 10.59", "H 2.24 1.78 10.57", "N 3.16 2.17 10.40", "N -0.47 5.16 10.34", "H 4.72 8.83 10.24", "H -0.43 2.68 10.09", "N 5.10 7.94 9.95", "N -0.21 1.70 9.93", "O 4.77 3.69 8.86", "Si 3.45 2.75 8.85", "O 1.04 6.87 8.84", "O 10.15 10.06 8.84", "O 8.50 0.51 8.82", "Si -0.25 5.89 8.82", "Si 8.87 9.09 8.77", "Si 5.15 12.26 8.76", "O 11.27 6.72 8.43", "O 5.88 0.41 8.40", "O 2.15 3.60 8.39", "O 7.55 9.91 8.38", "Si 12.48 1.06 8.37", "Si 5.02 7.37 8.37", "Si 1.28 10.53 8.32", "Si 8.74 4.17 8.30", "O -1.56 12.38 8.28", "O 5.91 6.02 8.27", "O 2.16 9.20 8.25", "O 9.63 2.84 8.25", "O 7.22 3.80 7.95", "O -0.24 10.17 7.94", "O 10.98 0.63 7.92", "O 3.51 7.00 7.90", "Si 5.75 4.47 7.85", "Si -1.71 10.84 7.84", "Si 2.04 7.63 7.83", "Si 9.51 1.28 7.82", "O 9.06 7.89 7.72", "O 5.31 11.05 7.71", "O 3.66 1.60 7.69", "O -0.06 4.78 7.65", "O 1.86 11.67 7.34", "Si 4.67 0.41 7.32", "Si 10.10 6.71 7.32", "O 0.18 2.16 7.32", "Si 6.34 9.87 7.30", "Si 0.96 3.58 7.30", "O 9.32 5.29 7.30", "O 5.58 8.45 7.28"]}, "run_times": ["r²SCAN+rVV10 relaxation of the starting surface in our DFT code, with other functionals' single points, 2 runs (120 atoms): 847 to 1,599 s each on 16 vCPUs (AMD EPYC 9755, Intel Xeon).", "r²SCAN+rVV10 relaxations of a gas in our DFT code, with other functionals' single points, 5 runs (2 to 4 atoms): 29 to 1,851 s each on 8 vCPUs (AMD EPYC).", "r²SCAN+rVV10 relaxations with the treatment undone, in our DFT code (120 atoms): 674 s on 16 vCPUs (Intel Xeon).", "HSE06 single points in our DFT code, from r²SCAN+rVV10's states, 2 runs (112 to 120 atoms): 36 to 45 s each on one H100.", "basin hopping on the learned potentials PET-MAD-XS and PET-MAD-S (1.6), 3 runs (112 atoms): 1,166 to 1,964 s each on 16 vCPUs (AMD EPYC, Intel Xeon).", "r²SCAN+rVV10 relaxations of a coverage's candidates in our DFT code, with other functionals' single points (112 atoms): 2,651 s on 16 vCPUs (AMD EPYC).", "relaxations with a learned potential, and not DFT, 2 runs (112 atoms): 1 s each on one shared H100.", "a look for atoms to remove, on the learned potential PET-MAD-S (1.6): 1 s on 16 vCPUs (AMD EPYC)."]}